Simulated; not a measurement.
{"formula": "CaEuU2O8", "space_group": "R-3m", "property": "relaxed structure and formation energy", "method": {"name": "r²SCAN", "program": "dft", "known_error": "On compounds of Pa to Cm in our tests, with or without rVV10, it missed over 50 measured formation enthalpies by 0.07 to 0.08 eV per atom and 147 volumes by 2.2% on average. Its competing phases and elements may have used any of our builds. Put on one zero, their energies agreed within 0.13 meV per atom in nine of ten, but about one magnetic run in fifty ended in another state."}, "notes": ["A learned potential took the relaxation's first steps, and DFT finished it. No distortion of lower symmetry was looked for, except any that an order of spins or orbitals brings, so the crystal may be unstable against one.", "The values with spin–orbit coupling rest on a further run, with no atom moved and the spins started along c. All the others leave it out. With Pa to Cm we haven't tested the coupling's effect on the formation energy against measurement, and it can differ much between functionals and between programs.", "The hull is built from a list of measured and predicted phases of these elements, in the same method. Most of those were relaxed by a learned potential and then loosely by DFT, which in a few left the potential's cell as it was.", "In our tests the cohesive energies of Th to Cm missed by up to 1 eV per atom.", "The states at the Fermi level are averaged over about 0.1 eV.", "A label such as O1 counts that element's sites, in the structure's order.", "Our list of phases has no other structure of this formula, so none was compared.", "r²SCAN puts Eu's filled 4f levels too high, which narrows the gap of a compound of divalent Eu or closes it, and its volume can be 5% too small. It also binds trivalent Eu too weakly, by about 0.6 eV for each Eu atom beyond its usual error, in our test against measurement.", "Uranium has no stable isotope, so this crystal is radioactive.", "Without a U, r²SCAN can turn an insulating oxide or halide with moments into a metal.", "r²SCAN can choose the wrong magnetic order in a metal."], "caution": "Some of these results are doubtful; see the notes after them.", "values": {"formation_energy_eV_per_atom": -3.511, "energy_above_hull_meV_per_atom": 8, "cohesive_energy_eV_per_atom": 6.67, "band_gap_eV": 0.0, "states_at_fermi_level_per_eV_per_atom": 0.57, "unenhanced_sommerfeld_coefficient_mJ_per_K2_per_mol_of_atoms": 1.34, "density_g_per_cm3": 8.48, "volume_Å3_per_atom": 12.99, "magnetic_order": "ferromagnetic", "kind_of_order_is_decided_in_this_method": false, "net_moment_μB_per_formula_unit": 7.0, "formation_energy_with_spin_orbit_eV_per_atom": -3.551, "band_gap_with_spin_orbit_eV": 0.0, "states_at_fermi_level_with_spin_orbit_per_eV_per_atom": 0.66, "dimensions_of_bonding": 3, "is_polar": false, "nearest_neighbours_Å": {"U–O": 1.97, "Ca–O": 2.43, "Eu–O": 2.44}, "neighbours": {"Ca": "8 O (2 at 2.43 and 6 at 2.44 Å) [CaO₈ cube]", "Eu": "8 O at 2.44 Å [EuO₈ cube]", "U": "8 O at 1.97 to 2.32 Å [distorted UO₈ cube]", "O1": "3 U at 2.30 Å and 1 Ca at 2.43 Å", "O2": "1 U at 2.06 Å and 3 Eu at 2.44 Å", "O3": "1 U at 1.97 Å and 3 Ca at 2.44 Å", "O4": "3 U at 2.32 Å and 1 Eu at 2.44 Å"}, "shortest_distances_of_other_pairs_Å": {"Ca–U": 3.7, "Eu–U": 3.77, "Ca–Ca": 3.88, "Eu–Eu": 3.88, "U–U": 3.88}, "lowest_mixture_of_other_formulas": [{"formula": "CaUO4", "space_group": "R-3m", "share_of_atoms": 0.5, "formation_energy_eV_per_atom": -3.479, "structure_is_from": "the Materials Project"}, {"formula": "EuUO4", "space_group": "R-3m", "share_of_atoms": 0.5, "formation_energy_eV_per_atom": -3.56, "structure_is_by_analogy": true}], "energy_above_that_mixture_meV_per_atom": 8}, "structure": {"cell": {"a": 3.881, "c": 35.838}, "sites": [["Ca", "3a", 0, 0, 0], ["Eu", "3b", 0, 0, 0.5], ["U", "6c", 0, 0, 0.2513], ["O", "6c", 0, 0, 0.0677], ["O", "6c", 0, 0, 0.1938], ["O", "6c", 0, 0, 0.3063], ["O", "6c", 0, 0, 0.4319]], "relaxed_in": "r²SCAN", "before_relaxation": {"source": "a calculated one, made by putting other elements into a structure from the Materials Project or the Crystallography Open Database and relaxing it with the learned potential PET-OMat", "space_group": "R-3m", "cell": {"a": 3.909, "c": 36.082}, "sites": [["Ca", "3a", 0, 0, 0], ["Eu", "3b", 0, 0, 0.5], ["U", "6c", 0, 0, 0.251], ["O", "6c", 0, 0, 0.0681], ["O", "6c", 0, 0, 0.1943], ["O", "6c", 0, 0, 0.3062], ["O", "6c", 0, 0, 0.4312]]}}, "notes_on_the_results": {"notes": ["Through its 8 O, Ca shares edges with 6 Ca and 6 U. Through its 8 O, Eu shares edges with 6 Eu and 6 U. Through its 8 O, U shares edges with 3 Ca, 3 Eu and 6 U.", "The formation energy is relative to fcc Ca, distorted bcc Eu (antiferromagnetic in r²SCAN), α-U and O₂ molecules.", "Its Eu has a moment of about 6 μB, which marks it as trivalent, or nearly so. The real trivalent ion has no moment in its ground state, since its orbital moment, which is left out here, cancels its spin. r²SCAN also puts its one empty majority-spin 4f level at or just above the Fermi level, which closes any real gap or makes it far too narrow.", "The magnetic order is undecided, since the lowest states are too close to rank with confidence.", "A distortion to a lower symmetry strains the crystal by up to 0.6% and shifts atoms by up to 0.01 Å, which is averaged out in the structure that is given.", "Its Fermi level lies about 0.2 eV above a gap of about 0.4 eV, with 1 electron between them for every 12 atoms."]}, "run_times": {"relaxation_and_ground_state": ["r²SCAN single point, 4 runs (12 atoms, spin-polarised): from 39 s (128 k-points, light settings) to 50 s (200 k-points, light settings) on 4 vCPUs (Intel Xeon), summing to 2.9 min.", "r²SCAN single point, 4 runs (spin-polarised): from 27 s (12 atoms, 400 k-points, light settings) to 5.8 min (24 atoms, 100 k-points, light settings) on 16 vCPUs (Intel Xeon), summing to 7.8 min.", "r²SCAN relaxation, 4 runs (spin-polarised): from 94 s (12 atoms, 338 k-points, 8 steps) to 4.9 min (12 atoms, 300 k-points, 12 steps) on 16 vCPUs (Intel Xeon), summing to 13 min.", "r²SCAN single point, 13 runs (spin-polarised): from 8 s (12 atoms, 192 k-points, light settings) to 82 s (24 atoms, 315 k-points) on 16 vCPUs (Intel Xeon), summing to 6.9 min.", "r²SCAN single point, 2 runs (12 atoms, 128 k-points, spin-polarised, light settings): 18 s each on 4 vCPUs (Intel Xeon).", "r²SCAN single point with band energies, 2 runs (12 atoms, 676 k-points, spin-polarised): 37 s (bands at 34 k-points) and 38 s (bands at 421 k-points) on 16 vCPUs (Intel Xeon).", "r²SCAN single point with density of states (12 atoms, 128 k-points, 1,024-point k-mesh for the density of states, spin-polarised): 24 s on 16 vCPUs (Intel Xeon).", "r²SCAN+SOC single point with density of states (12 atoms, 128 k-points, 1,024-point k-mesh for the density of states): 1.9 min on 16 vCPUs (Intel Xeon).", "Together these used 8.5 vCPU-hours."]}}